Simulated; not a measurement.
{"subject": "Diffusion of one Mo adatom on hydroxylated α-Al₂O₃(0001), with 15.3 bridging OH per nm²", "series": ["Adatoms on hydroxylated α-Al₂O₃(0001), with 15.3 bridging OH per nm², in which the adatom changes"], "substrate": "The cell has Al₄₉H₂₁O₈₄ and one adatom, in 12.58 × 12.58 Å at 120°, and is 23.0 Å high. The slab was cut from the bulk crystal, with 4 Al–O₃–Al layers, of which the lowest is held. Each outer Al was replaced by three H. Its back is bare. Its lattice constants are r²SCAN+rVV10's. Its hydroxyls are in one of three equivalent ordered patterns, so any difference between directions belongs to that pattern, and not to the threefold crystal. The clean slab was relaxed in each semilocal method, also from one random shake, which found nothing lower by over 0.02 eV.", "method": {"r²SCAN+rVV10": "Plane-wave PAW in the DFT code, with a cutoff of 570 eV (the middle of a smooth one), 2 × 2 k-points centred on Γ, Gaussian smearing of 0.01 eV extrapolated to zero, and a dipole correction. Spin is collinear, with a free moment. Each site and saddle is converged to 0.03 eV/Å on DFT's own forces, and each saddle's DFT curvature along its path is negative or nearly zero, unless a doubt says otherwise. Forces had an SCF tolerance of 1e-6 eV an atom, which is looser than the default. Each energy had the default, and the program's search for lower electronic states.", "rev-vdW-DF2": "Converged in the same way in the same cell, with a cutoff of 510 eV. Its points began at r²SCAN+rVV10's, and it had no search of its own for other sites or paths.", "PBEsol": "Converged in the same way in the same cell, with a cutoff of 510 eV. Its points began at r²SCAN+rVV10's, and it had no search of its own for other sites or paths.", "HSE06+D3(BJ)": "Single points on r²SCAN+rVV10's structures, at 510 eV, with the search for lower electronic states. D3 has its published weights, under which its coefficients can jump along a path, so the barriers are HSE06's without it. Only each route's highest saddle was repeated.", "search": "The learned potential PET-MAD-S v1.6.0, corrected to this case's 419 r²SCAN+rVV10 points, proposed the structures. From 16 unlike places it found 41 sites and traced 73 paths between sites. Exchange with the surface's atoms isn't covered. Every energy here is DFT's, but which sites a saddle joins, and the stability of each point in other directions, rest on that corrected potential. Two uncorrected potentials also relaxed starts on and between the surface's caps. DFT tried 4 proposals of theirs, which gave no site under the lowest until then. Routes that stop at a minimum beneath the surface weren't sought.", "left_out": "The energies have no zero-point or thermal part, and no spin–orbit coupling. The cell is neutral, and the surface has no defects but those named."}, "known_errors": ["Against 87 measured barriers on flat faces, mostly of metals, r²SCAN+rVV10's median error is 26% (0.08 eV), more often too high than too low, which misses our mark of 20%. Between cases that share an adatom or a substrate and differ by over 0.1 eV, it has the right order in 169 of 186 pairs, with a mean error of 47% of the mean difference. The measurements have errors too, and those of different laboratories sometimes differ severalfold. Only 9 of them aren't on metals (Ge(001), Si(001), TiO2(110), graphene), and there the median error is 31% (0.09 eV), or 26% in PBEsol.", "Against 26 measured adsorption energies of metal atoms, nearly all on metals, r²SCAN+rVV10's median error is 26% (0.53 eV; always guessing the measured median gives 15%), and it binds too strongly in 21. That misses our mark of 10%.", "A harder search from other starts, begun on another potential, was made for 19 random cases of this sort (4 slower ones, on the less symmetric faces above all, had not ended, and may do worse). It changed 1 of 18 barriers by over 0.03 eV (+0.12 eV), and 3 more had a value in only one of the searches. Rearranged structures are only met by chance, and it met one over 0.1 eV below the usual search's lowest in 4 of those cases. In one its lowest site was 0.1 eV (3%) lower.", "Thicker or wider slabs of this sort weren't tried with an adatom."], "meanings": "An adsorption energy is from the clean slab and the free atom, and is negative where the atom binds. A barrier for hopping is the highest saddle on the lowest route that was found from the adatom's lowest site to a copy of it, less that site's energy. A structure counts as rearranged, and not as a site, if an atom of the slab has left its place, or if the adatom lies over 2 Å below where it would touch the slab from above (by covalent radii). Hydrogen isn't counted in that height, and at a site the hydrogens may have turned, and one may have left its atom, by up to 4.2 Å.", "doubts": ["Some of these results are doubtful; see the notes after them."], "energies_eV": {"adsorption energy": {"r²SCAN+rVV10": -2.149, "rev-vdW-DF2": -2.339, "PBEsol": -2.264, "HSE06+D3(BJ)": -2.217}, "adsorption energy in the rearranged structure": {"r²SCAN+rVV10": -3.506}}, "not_found": ["r²SCAN+rVV10 has no barrier for hopping in the easiest direction, as its search ended at its limit of paths or time with no route for that."], "agreement_between_methods": ["The adsorption energy spans 0.190 eV among these 4 methods, or 8% of their mean size.", "They agree on the sign of each energy that more than one of them gives."], "sites_and_saddles_in_r²SCAN+rVV10": {"lowest site": {"nearest_neighbours_A": "1 H at 1.76, 1 O at 1.95", "height_over_the_clean_slab's_outermost_atom_A": 0.82, "most_displaced_atom_of_the_slab_but_any_H_that_keeps_its_bond": "H, by 2.11 Å, with its neighbours 1 Mo at 1.76 Å", "adatom's_Bader_charge_e": 1.08, "adatom's_Hirshfeld_moment_muB": 3.63, "cell's_moment_muB": 4.0, "highest_filled_and_lowest_empty_level_at_the_sampled_k_points_from_the_vacuum_eV": {"r²SCAN+rVV10": [-3.76, -1.96], "HSE06+D3(BJ)": [-4.12, -1.56]}, "atoms_around_the_adatom_A": "Mo 0.00 0.00 0.00; H 0.92 1.00 1.12; O -0.09 0.88 -1.74; O -0.96 -1.44 -1.61; O 1.57 -1.10 -1.69; H -0.55 -2.32 -1.53; H 2.32 -0.47 -1.68; H -2.18 1.06 -1.69; Al 0.18 -0.52 -2.97; H 2.67 1.68 -0.80; O -2.93 0.44 -1.69; Al 1.03 2.02 -2.55; O 2.58 1.53 -1.74; H -1.67 3.21 -0.82; Al -2.52 -1.10 -2.57; O 0.63 3.55 -1.67; O -1.91 3.12 -1.74; O -1.42 -0.15 -3.85; O 0.75 -3.69 -1.68; O 1.36 0.58 -3.87; Al 1.96 -2.63 -2.59; H -3.27 -2.47 -0.82"}, "rearranged structure": {"energy_over_the_lowest_site_eV": -1.357, "nearest_neighbours_A": "1 H at 1.72, 1 H at 1.74, 1 O at 1.87, 1 O at 1.88", "height_over_the_clean_slab's_outermost_atom_A": 0.27, "most_displaced_atom_of_the_slab_but_any_H_that_keeps_its_bond": "H, by 2.72 Å, with its neighbours 1 Mo at 1.72 Å", "adatom's_Bader_charge_e": 1.86, "adatom's_Hirshfeld_moment_muB": 1.65, "cell's_moment_muB": 2.0, "highest_filled_and_lowest_empty_level_at_the_sampled_k_points_from_the_vacuum_eV": {"r²SCAN+rVV10": [-3.91, -1.8]}, "atoms_around_the_adatom_A": "Mo 0.00 0.00 0.00; H 0.79 0.69 1.36; H -1.02 -0.80 1.16; O -0.86 1.27 -1.08; O 1.10 -1.09 -1.07; O 1.68 1.50 -1.14; O -1.80 -1.52 -1.16; H -2.09 -1.68 -0.26; Al 2.19 0.01 -2.06; H -3.12 0.33 -0.25; Al 0.35 2.13 -2.37; H 0.30 -3.19 -0.28; H 0.28 3.30 -0.28; H 2.41 2.11 -0.93; O 0.76 0.52 -3.27; Al -2.36 1.62 -2.02; Al 1.27 -2.57 -2.32; O -3.48 0.48 -1.13; O 0.09 -3.51 -1.15; O 0.11 3.60 -1.18; H 3.84 -0.27 -0.27; O -2.06 0.15 -3.27; O -0.32 -2.11 -3.27; O 3.72 -0.43 -1.21; Al -1.43 -3.08 -2.05; Al -3.24 -0.99 -2.36; Al -0.54 -0.48 -4.13"}}, "clean_surface": {"band_edges_on_a_Γ_centred_3x3_mesh_from_the_vacuum_eV": {"r²SCAN+rVV10": [-5.57, -0.57], "HSE06+D3(BJ)": [-6.32, -0.63]}, "the_same_at_the_k_points_of_the_adatom's_runs,_which_can_miss_the_edges": {"r²SCAN+rVV10": [-5.57, -0.57], "HSE06+D3(BJ)": [-6.32, -0.63]}}, "free_atom": {"moment_muB": {"r²SCAN+rVV10": 6.0, "rev-vdW-DF2": 6.0, "PBEsol": 6.0, "HSE06+D3(BJ)": 6.0}}, "notes_on_the_results": {"doubts": ["The search in r²SCAN+rVV10 stopped at its limit of paths or time, with rival routes untraced, so a barrier may be too high.", "The search met a structure in which the atom has gone beneath the surface, or displaced or reacted with its atoms, and which is 1.36 eV lower in r²SCAN+rVV10. So any barriers are those of a metastable adatom, and the barrier to that structure, which wasn't calculated, may be lower.", "At the lowest site one O–H bond has gone from 0.96 to 3.03 Å, with that H 1.76 Å from the adatom. So the adsorption energy includes a partial or whole reaction with the surface, and a hop may break and remake such bonds."]}, "run_times": ["r²SCAN+rVV10 relaxation of a clean slab (154 atoms): 145 s on 16 vCPUs (AMD EPYC).", "search for sites and paths on the learned potential PET-MAD-S v1.6.0 (155 atoms): 12,277 s on 8 vCPUs (AMD EPYC).", "r²SCAN+rVV10 single points that steer the search in the DFT code, 52 runs (155 atoms): 188 to 1,245 s each on 16 vCPUs (AMD EPYC, AMD EPYC 9755, Intel Xeon, Intel Xeon 6975P-C).", "search for sites and paths on the learned potential PET-MAD-S v1.6.0, corrected to the DFT points so far, 12 runs (155 atoms): 7,662 to 21,266 s each on 16 vCPUs (AMD EPYC, Intel Xeon).", "r²SCAN+rVV10 points that settle a minimum, and its search for lower states, in the DFT code, 8 runs (155 atoms): 635 to 2,953 s each on 16 vCPUs (AMD EPYC, Intel Xeon, Intel Xeon 6975P-C).", "r²SCAN+rVV10 points that settle a saddle, and its search for lower states, in the DFT code, 11 runs (155 atoms): 252 to 1,237 s each on 16 vCPUs (AMD EPYC, Intel Xeon, Intel Xeon 6975P-C).", "r²SCAN+rVV10 single points that steer the search in the DFT code, 24 runs (155 atoms): 14 to 29 s each on one H100.", "r²SCAN+rVV10 points that settle a minimum, and its search for lower states, in the DFT code, 12 runs (155 atoms): 78 to 156 s each on one H100.", "r²SCAN+rVV10 points that settle a saddle, and its search for lower states, in the DFT code, 4 runs (155 atoms): 54 to 199 s each on one H100.", "search for sites between the caps, on the learned potential PET-MAD-S v1.6.0 (155 atoms): 180 s on 16 vCPUs (AMD EPYC).", "search for sites between the caps, on the learned potential PET-OMat-S v1.0.0 (155 atoms): 293 s on 16 vCPUs (Intel Xeon).", "r²SCAN+rVV10 single point of a clean slab, with the search for lower states, in the DFT code (154 atoms): 167 s on 16 vCPUs (AMD EPYC).", "r²SCAN+rVV10 states of a free atom in the DFT code (1 atoms): 34 s on 8 vCPUs (AMD EPYC).", "r²SCAN+rVV10 single point of a clean slab, for its band edges, in the DFT code (154 atoms): 8 s on one H200.", "rev-vdW-DF2 relaxation of a clean slab, 2 runs (154 atoms): 82 to 162 s each on 16 vCPUs (AMD EPYC, Intel Xeon).", "rev-vdW-DF2 points that settle a minimum, and its search for lower states, in the DFT code, 2 runs (155 atoms): 43 to 69 s each on one H100.", "PBEsol relaxation of a clean slab, 2 runs (154 atoms): 75 to 232 s each on 16 vCPUs (Intel Xeon).", "PBEsol points that settle a minimum, and its search for lower states, in the DFT code, 2 runs (155 atoms): 51 to 56 s each on one H100.", "rev-vdW-DF2 single point of a clean slab, with the search for lower states, in the DFT code (154 atoms): 185 s on 16 vCPUs (Intel Xeon).", "rev-vdW-DF2 states of a free atom in the DFT code (1 atoms): 24 s on 8 vCPUs (AMD EPYC).", "PBEsol single point of a clean slab, with the search for lower states, in the DFT code (154 atoms): 157 s on 16 vCPUs (Intel Xeon).", "PBEsol states of a free atom in the DFT code (1 atoms): 13 s on 8 vCPUs (AMD EPYC).", "HSE06+D3(BJ) single point of a clean slab, with the search for lower states, in the DFT code (154 atoms): 50 s on one H100.", "HSE06+D3(BJ) states of a free atom in the DFT code (1 atoms): 25 s on 8 vCPUs (AMD EPYC).", "HSE06+D3(BJ) single point of a clean slab, for its band edges, in the DFT code (154 atoms): 14 s on one H100.", "HSE06+D3(BJ) single points, with the search for lower states, in the DFT code (155 atoms): 59 s on one H100."]}